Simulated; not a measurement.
{"formula": "ZnFe2(PO4)2", "space_group": "C2/c", "property": "relaxed structure and formation energy", "method": {"name": "r²SCAN+U (U = 2.5 eV on Fe)", "program": "dft", "known_error": "On oxides and halides with a U in our tests, it missed measured formation enthalpies by 0.03 eV per atom and volumes by 1% on average. Its competing phases and elements may have used any of our builds. Put on one zero, their energies agreed within 0.13 meV per atom in nine of ten, but about one magnetic run in fifty ended in another state."}, "notes": ["The hull is built from a list of measured and predicted phases of these elements, in the same method. Most of those were relaxed by a learned potential and then loosely by DFT, which in a few left the potential's cell as it was.", "The energies of the metals with a U, and of O₂, F₂ and Cl₂, each have a shift that is fitted to measured formation enthalpies.", "A label such as Fe1 counts that element's sites, in the structure's order.", "The formation energy is relative to hcp Zn, Fe's fitted energy, black P (measured enthalpies usually start from red P or else from white P, which lies higher) and O₂'s fitted energy.", "Its gap is called direct or indirect in the zone of the magnetic cell, which is twice as large as the crystal's primitive cell and folds its bands.", "In our tests on oxides, the gap in r²SCAN with a U missed measured ones by 0.5 eV on average, and was about as often too wide as too narrow.", "r²SCAN+U can choose the wrong magnetic order, or give one to a crystal that really has none."], "caution": "Some of these results are doubtful; see the notes after them.", "structure": {"cell": {"a": 16.097, "b": 4.821, "c": 17.032, "beta": 117.88}, "sites": [["Zn", "8f", 0.2383, 0.0714, 0.1621], ["Fe", "4a", 0, 0, 0], ["Fe", "4e", 0, 0.6913, 0.25], ["Fe", "8f", 0.1245, 0.4447, 0.9609], ["P", "8f", 0.1008, 0.4753, 0.6345], ["P", "8f", 0.1604, 0.0566, 0.3811], ["O", "8f", 0.0126, 0.4806, 0.6485], ["O", "8f", 0.0748, 0.3409, 0.0519], ["O", "8f", 0.1062, 0.0504, 0.7864], ["O", "8f", 0.1098, 0.0071, 0.4378], ["O", "8f", 0.1199, 0.1792, 0.6129], ["O", "8f", 0.1784, 0.3746, 0.3821], ["O", "8f", 0.1883, 0.403, 0.2133], ["O", "8f", 0.2444, 0.3996, 0.077]], "relaxed_in": "r²SCAN+U (U = 2.5 eV on Fe)", "before_relaxation": {"source": "a calculated one from the Materials Project", "space_group": "C2", "cell": {"a": 16.48, "b": 5.042, "c": 17.056, "beta": 118.83}, "sites": [["Zn", "4c", 0.1577, 0, 0.3922], ["Zn", "4c", 0.1581, 0.5949, 0.894], ["Fe", "2a", 0, 0.7469, 0], ["Fe", "2b", 0, 0.848, 0.5], ["Fe", "4c", 0.0923, 0.9927, 0.7162], ["Fe", "4c", 0.094, 0.6021, 0.2169], ["Fe", "4c", 0.2458, 0.5459, 0.7478], ["P", "4c", 0.0242, 0.0937, 0.8655], ["P", "4c", 0.0239, 0.4998, 0.3662], ["P", "4c", 0.2118, 0.0139, 0.6087], ["P", "4c", 0.214, 0.5814, 0.1103], ["O", "4c", 0.0348, 0.1958, 0.3533], ["O", "4c", 0.0353, 0.3981, 0.8531], ["O", "4c", 0.0627, 0.0215, 0.9637], ["O", "4c", 0.0629, 0.5722, 0.4644], ["O", "4c", 0.0805, 0.0264, 0.1933], ["O", "4c", 0.0814, 0.6604, 0.3307], ["O", "4c", 0.0813, 0.9336, 0.8309], ["O", "4c", 0.0827, 0.5665, 0.6923], ["O", "4c", 0.1142, 0.0101, 0.6037], ["O", "4c", 0.1161, 0.5871, 0.1047], ["O", "4c", 0.21, 0.0842, 0.5209], ["O", "4c", 0.211, 0.5071, 0.0226], ["O", "4c", 0.2317, 0.7246, 0.3171], ["O", "4c", 0.2316, 0.8734, 0.8149], ["O", "4c", 0.238, 0.3557, 0.8544], ["O", "4c", 0.2386, 0.2405, 0.3544]]}}, "values": {"formation_energy_eV_per_atom": -2.142, "energy_above_hull_meV_per_atom": 37, "band_gap_eV": 2.6, "gap_is_direct": true, "least_direct_gap_eV": 2.6, "density_g_per_cm3": 4.17, "volume_Å3_per_atom": 11.23, "magnetic_order": "antiferromagnetic", "kind_of_order_is_decided_in_this_method": true, "net_moment_μB_per_formula_unit": 0.0, "dimensions_of_bonding": 3, "is_polar": false, "nearest_neighbours_Å": {"P–O": 1.52, "Fe–O": 1.97, "Zn–O": 2.05}, "neighbours": {"Zn": "5 O at 2.05 to 2.18 Å [distorted ZnO₅ square pyramid; 1 more O at 2.74 Å]", "Fe1": "6 O (2 at 1.98, 2 at 2.17 and 2 at 2.45 Å) [FeO₆ octahedron, uneven bonds, angles 78 to 102°]", "Fe2": "4 O (2 at 1.97 and 2 at 2.01 Å) [FeO₄, with angles of 96, 101, 114 and 131°]", "Fe3": "6 O (5 at 2.03 to 2.21 and 1 at 2.67 Å) [1 more O at 2.98 Å]", "P1 and P2": "4 O at 1.52 to 1.56 Å", "O1 and O2": "1 P at 1.54 to 1.55 Å and 2 Fe at 1.98 to 2.13 Å", "O3": "1 P at 1.52 Å and 1 Fe at 1.97 Å (P–O–Fe 122°)", "O4": "1 P at 1.55 Å and 3 Fe (1 at 2.21, 1 at 2.45 and 1 at 2.67 Å)", "O5, O6 and O8": "1 P at 1.54 to 1.56 Å, 1 Zn at 2.05 to 2.18 Å and 1 Fe at 2.03 to 2.17 Å", "O7": "1 P at 1.54 Å and 2 Zn at 2.05 and 2.15 Å"}, "shortest_distances_of_other_pairs_Å": {"Fe–P": 2.95, "Fe–Fe": 3.21, "Zn–Fe": 3.53, "Zn–Zn": 3.72}, "lowest_mixture_of_other_formulas": [{"formula": "Fe3(PO4)2", "space_group": "P2_1/c", "share_of_atoms": 0.667, "formation_energy_eV_per_atom": -2.156, "structure_is_from": "the Materials Project"}, {"formula": "Zn3(PO4)2", "space_group": "C2/c", "share_of_atoms": 0.333, "formation_energy_eV_per_atom": -2.224, "structure_is_from": "the Materials Project"}], "energy_above_that_mixture_meV_per_atom": 37}, "notes_on_the_results": {"notes": ["DFT reaches this structure both by itself and after a learned potential has taken the relaxation's first steps. No distortion of lower symmetry was looked for, except any that an order of spins or orbitals brings, so the crystal may be unstable against one.", "The crystal's relaxation began in space group C2 with 52 atoms in the primitive cell, and ended within 0.03 Å of the higher symmetry of space group C2/c.", "Through its 5 O, Zn shares corners with 2 Zn (Zn–O–Zn 125°), 3 Fe and 5 P. Through its 6 O, Fe1 shares edges with 2 Fe, and corners with 2 Zn, 2 Fe (Fe–O–Fe 89°) and 6 P. Through its 4 O, Fe2 shares corners with 2 Fe (Fe–O–Fe 104°) and 4 P. Through its 6 O, Fe3 shares edges with 1 Fe and 1 P, and corners with 2 Zn, 4 Fe (Fe–O–Fe 89 to 163°) and 4 P. Through its 4 O, P1 shares corners with 3 Zn and 5 Fe. Through its 4 O, P2 shares an edge with 1 Fe, and corners with 2 Zn and 4 Fe.", "No other structure of this formula was found to lie lower.", "Occupations of the d shells' natural orbitals, out of 1 for each spin, with U = 2.5 eV on Fe: Fe2, majority 1.00 × 3, 0.99 × 2 and minority 0.98, 0.09, 0.08, 0.05 × 2; Fe3, majority 1.00 × 3, 0.99 × 2 and minority 0.98, 0.12, 0.07, 0.03 × 2; Fe1, majority 1.00 × 3, 0.99 × 2 and minority 0.99, 0.12, 0.05, 0.03, 0.02.", "The electrons with a U may settle in several states, and this is the lowest that a search found in this cell."]}, "run_times": {"relaxation_and_ground_state": ["The learned potential PET-OMat, first guess at the structure, which DFT may not use (52 atoms): 18 s on 4 vCPUs (Intel Xeon).", "r²SCAN+U single point, 5 runs (52 atoms, 25 k-points, spin-polarised): 88 s to 3.1 min each on 4 vCPUs, summing to 13 min.", "r²SCAN+U single point, 49 runs (light settings): from 13 s (52 atoms, 25 k-points) to 84 s (104 atoms, 12 k-points, spin-polarised) on 16 vCPUs (AMD EPYC), summing to 34 min.", "r²SCAN+U search for the lowest filling of the orbitals, 2 runs (52 atoms, 5 k-points, spin-polarised, light settings): 19 min each on 4 vCPUs (Intel Xeon).", "r²SCAN+U search for the lowest filling of the orbitals (104 atoms, 4 k-points, spin-polarised, light settings): 2.9 min on 16 vCPUs (AMD EPYC).", "r²SCAN+U relaxation, 2 runs (52 atoms, spin-polarised, 8 steps): 10 s (15 k-points) and 11 s (25 k-points) on one H100 GPU.", "r²SCAN+U relaxation, 4 runs (spin-polarised): from 1.7 min (52 atoms, 100 k-points, 2 steps) to 9.7 min (104 atoms, 50 k-points, 2 steps) on 16 vCPUs, summing to 17 min.", "r²SCAN+U single point with band energies, 2 runs (104 atoms, 50 k-points, spin-polarised): 6.8 min (bands at 29 k-points) and 13 min (bands at 76 k-points) on 16 vCPUs (AMD EPYC).", "Together these used 23 vCPU-hours and 20 s of an H100."]}}